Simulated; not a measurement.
{"formula": "CePdSn", "space_group": "Pnma", "property": "electric field gradients and quadrupole couplings", "method": {"name": "r²SCAN", "program": "our DFT code", "known_error": "In our tests on 74 crystals, none a known magnet or with a U, 83 quadrupole couplings lay typically 10% from the measured ones, but small ones can be far off, and in four salts with nearly degenerate d orbitals Fe's Mössbauer splittings were mostly 1.6 to 3 times too large."}, "notes": ["The gradients are for atoms at rest. Vzz is the tensor's principal value of largest size. A coupling is the size of eQVzz/h, for the isotope's tabulated quadrupole moment Q (Stone, IAEA, INDC(NDS)-0833, 2021).", "Spin–orbit coupling is left out, which can move the gradients at and beside Ce and Sn. In our tests it moved some heavy elements' by next to nothing, and Bi's in Bi₂Se₃ by over half.", "The gradient at Pd is what is left of large parts that cancel. In our repeats of gradients over 0.3 × 10²¹ V/m² that passed our other checks, our DFT code's and VASP's sizes differed by over a quarter at 3 of 36 sites of Pd and 12 of 55 of Pt.", "The gradients are those of the magnetic state, whose order, uneven filling of the orbitals or slight distortion can give a site a gradient or an asymmetry that the structure's symmetry forbids. Where it makes a site's atoms differ, the largest is given. An NQR line leaves out the hyperfine field of that order, which would split it.", "The remaining notes are on the crystal's structure and ground state.", "r²SCAN leaves the 4f electron of trivalent Ce at the Fermi level, which can make an insulator a metal. A partly filled 4f shell has several states in r²SCAN, and a calculation can end in one that is up to 0.1 eV per atom above the lowest.", "r²SCAN can give a metal moments that are too large, or that the real one lacks, and can choose the wrong order."], "caution": "Some of these results are doubtful; see the notes after them.", "structure": {"cell": {"a": 7.559, "b": 4.736, "c": 7.964}, "sites": [["Ce", "4c", -0.0135, 0.25, 0.204], ["Pd", "4c", 0.2037, 0.25, 0.5831], ["Sn", "4c", 0.3129, 0.25, 0.9123]], "relaxed_in": "r²SCAN", "starting_structure": "a measured one from the Crystallography Open Database"}, "values": {"sites": {"Ce": {"Vzz_1e21_V_per_m2": null}, "Pd": {"Vzz_1e21_V_per_m2": 6.24, "asymmetry": 0.36, "Vzz_axis": "at 81° to its shortest bond (to Sn)", "isotope": "105Pd", "quadrupole_coupling_size_MHz": 99.5, "highest_NQR_line_MHz": 29.2}, "Sn": {"Vzz_1e21_V_per_m2": 9.57, "asymmetry": 0.05}}}, "ground_state": {"method": "r²SCAN", "program": "our DFT code", "energy_above_hull_meV_per_atom": 0, "magnetic_order": "antiferromagnetic"}, "notes_on_the_results": {"notes": ["In 10²¹ V/m², Vzz comes out as +2.62 (asymmetry 0.39) at Ce. That isn't given as a value, since the f shell may be partly filled, and this calculation can't be relied on for which of its orbitals are filled.", "By Löwdin's projections, Pd's d orbitals hold 9.28 electrons, and dxy + dx²−y² − (dxz + dyz)/2 − dz² is −0.01, with z along the axis of Vzz. These counts move charge from anions to cations, so they compare only between sites with like neighbours, and to about 0.03 electron. A positive imbalance makes Vzz more positive, but uneven p orbitals, which aren't counted, often outweigh it.", "At Sn, a coarser mesh of k-points may change the gradient by up to a quarter, or by 0.04 × 10²¹ V/m² where it is small."]}, "run_times": {"this_property": ["Our DFT code, r²SCAN single point with electric field gradients, 2 runs (24 atoms, spin-polarised): 4.6 min (160 k-points) and 8.7 min (320 k-points) on 16 vCPUs (AMD EPYC).", "Our DFT code, r²SCAN single point (24 atoms, 192 k-points, spin-polarised): 7.5 min on 16 vCPUs (AMD EPYC).", "Together these used 5.5 vCPU-hours."]}}